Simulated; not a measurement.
{"formula": "LiGdOSe", "space_group": "P4/nmm", "property": "refractive index and optical absorption", "method": {"name": "r²SCAN by independent particles, moved to HSE06's gap, without excitons, local fields, phonons or spin–orbit coupling", "program": "dft", "known_error": "We have no test on magnets, and in our tests on 54 other crystals with direct gaps over 1.2 eV, it missed the refractive index measured below the gap by 3% on average."}, "notes": ["In a magnet one shift for all transitions is crude, and those within an ion's own shell, which colour many such crystals, are missing. r²SCAN misplaces the f levels of Gd, so the transitions from or to them are unreliable.", "The onsets share the error of HSE06's gap. In our tests on 150 semiconductors to which it gave 1 to 4 eV, HSE06 missed the measured gap by 0.3 eV on average, and was up to about 1 eV too narrow in ionic ones.", "The remaining notes are on the crystal's structure and ground state.", "The gap in r²SCAN is typically 20 to 30% too narrow, by our tests.", "r²SCAN can choose the wrong magnetic order, or give one to a crystal that really has none."], "structure": {"origin_choice": 2, "cell": {"a": 3.938, "c": 8.935}, "sites": [["Li", "2a", 0.75, 0.25, 0], ["Gd", "2c", 0.25, 0.25, 0.3728], ["O", "2b", 0.75, 0.25, 0.5], ["Se", "2c", 0.25, 0.25, 0.8223]], "relaxed_in": "r²SCAN", "starting_structure": "a calculated one, made by putting other elements into a structure from the Materials Project or the Crystallography Open Database and relaxing it with the learned potential PET-OMat"}, "values": {"refractive_index_at_long_wavelengths": 2.28, "electronic_permittivity": 5.19, "refractive_index_at_589_nm": 2.37, "refractive_index_at_589_nm_by_polarisation": {"across c": 2.41, "along c": 2.3}, "birefringence_at_long_wavelengths": 0.091, "birefringence_at_589_nm": 0.106, "abbe_number": 19, "onset_of_direct_absorption_at_1_per_μm_eV": 3.86, "onset_above_band_gap_eV": 0.32, "onset_of_direct_absorption_at_10_per_μm_eV": 4.4, "direct_absorption_at_589_nm_per_μm": 0, "efficiency_of_an_ideal_solar_cell_0.5_μm_thick_by_direct_absorption_percent": 0.3}, "ground_state": {"method": "r²SCAN", "program": "dft", "energy_above_hull_meV_per_atom": 9, "magnetic_order": "antiferromagnetic"}, "notes_on_the_results": {"notes": ["Every transition is moved up by 0.38 eV, which makes the least direct gap 3.56 eV, as in HSE06. That is also its band gap, to within 0.02 eV.", "The transition across r²SCAN's least direct gap, at Γ, is weak: its Kane energy 2|p|²/m is 0.34 eV, as a mean over polarisations (0.51 across c and 0.00 along c). That is summed over the 2 transitions within about 0.03 eV of the lowest. The first transition at that point whose mean Kane energy is 1 eV or more lies 0.91 eV higher.", "Direct absorption that is under 1 per μm, but can still matter in a thick piece, begins at the least direct gap of 3.56 eV.", "Some polarisation reaches 1 per μm at 3.84 eV, and at 4.05 eV all of them do, a spread of 0.20 eV. By axis, it is first reached at 3.84 eV across c and 4.05 eV along c.", "Up to 11 eV, the mean ε₂, smoothed by 0.1 eV, has peaks of 7.3 at 5.5 eV, 7.2 at 6.2 eV and 8.5 at 7.5 eV."]}, "run_times": {"this_property": ["HSE06 single point with band energies (8 atoms, 75 k-points, bands at 7 k-points, spin-polarised): 19 s on 16 vCPUs (AMD EPYC).", "PBEsol+U single point (8 atoms, 16 k-points, spin-polarised): 6 s on 4 vCPUs (Intel Xeon 6975P-C).", "HSE06 single point (8 atoms, 75 k-points, spin-polarised): 84 s on 16 vCPUs (Intel Xeon).", "r²SCAN single point with independent-particle optics (8 atoms, 294 k-points, 147-point k-mesh for the optics, 96 bands, k·p interpolation between the k-points, spin-polarised): 3.4 min on 4 vCPUs (Intel Xeon).", "r²SCAN single point with independent-particle optics (8 atoms, 294 k-points, 1 k-point for the optics, 39 empty bands, spin-polarised): 3.4 min on 4 vCPUs (Intel Xeon).", "Together these used 55 vCPU-minutes."]}}